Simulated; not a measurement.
{"formula": "BAs", "crystal": "BAs", "space_group": "F-43m", "property": "how much a point defect lowers the lattice thermal conductivity", "of": {"defect": "Be on B's site", "site": "4a (0, 0, 0)", "charge": -1, "unpaired_electrons": 0, "guest's_distance_from_that_site_in_r²SCAN_Å": 0.0, "masses_amu": {"Be": 9.0, "B": 10.8}, "1e20_per_cm3_as_percent_of_the_atoms": 0.14}, "series": ["Defects on B's site in BAs, at a charge of −1, as scatterers of heat", "Be on B's site in BAs, at each charge, as a scatterer of heat", "Be on B's site in different crystals, at a charge of −1, as a scatterer of heat"], "method": {"programs": "VASP 6.6.1 for the forces, phono3py 4.13 for three-phonon scattering and the Boltzmann equation, FourPhonon 1.3 for four-phonon scattering, and our own scripts for the sum over the three lowest branches, isotope scattering (by Tamura's formula), relaxations, force constants and T-matrix", "steps": ["The defect's spin and starting structure were taken from a separate search of ours in VASP, among several structures. By that search's energies in r²SCAN, set against HSE06's band edges, this is its stable charge for Fermi levels from 0.07 to 1.83 eV above the valence-band top, in a gap of 1.83 eV.", "It was relaxed in r²SCAN in supercells of 64 and 216 sites, and from r²SCAN's structure in HSE06 and in PBEsol in 64, each at that method's own lattice constants, in a uniform background charge. Since one k-point can distort a defect in the small supercell, r²SCAN relaxed it there with 4 symmetric ones, and the force that one alone then leaves was taken out of the other two methods' relaxations. Its distances and stretching constants are given for the large supercell in r²SCAN, and for the small one in the other two.", "In each of those, force constants were calculated for the guest and its first neighbours, and for any far-moved or spin-bearing atoms and their neighbours, by moves of ±0.02 Å, with symmetry used for equivalent atoms. In r²SCAN's small supercell that was done for the nearest 17 atoms, out to about the second neighbours, and every method takes the outer ones' part from there. HSE06 and PBEsol take the change from the small supercell to the large one from r²SCAN. Further out, to about 9 Å, the change in the force constants comes from the defect's strain and the pure crystal's third-order constants.", "Each phonon's rate of scattering is the T-matrix's, which holds to all orders for one defect in an endless crystal (after Mingo and others, 2010). It's averaged over the defect's orientations, multiplied by the concentration, and added to the phonon's other rates. A rate that is given for a frequency is a weighted mean over the phonons within about 12% of it, each scaled to it as the fourth power (or within about 20% and as the square, for the pure crystal's). So near a sharp resonance it can be far from the rate at that very frequency. Mass and bonds interfere, so their separate parts don't add up to the whole. A resonance here is a frequency at which one scattering channel's phase shift rises through an odd multiple of π/2, where that channel scatters as strongly as it can. It may be sharp or very broad, and is counted only if the shift goes on by at least 0.1π before it falls back. The shifts are found with the crystal's spectrum smoothed over about 0.2% of its highest frequency, so a resonance that needs a sharper feature of that spectrum, such as a flat band's edge, isn't counted. In 200 tests on coarser grids of frequencies and wavevectors, 96% gave the same result within 3%. In the others the lowest resonance moved by up to 60%, or was found on only one grid.", "The pure crystal was relaxed in each method, at 0 K and with no thermal expansion. HSE06's was relaxed in r²SCAN with the hybrid's change in the forces and stress added, as found in a supercell of 64 atoms.", "Its harmonic force constants come from moving each atom by ±0.02 Å, in r²SCAN in a supercell of 216 atoms. HSE06's and PBEsol's are those, plus the method's own difference from r²SCAN in 64 atoms. Each supercell has one k-point, away from Γ, and a cutoff of 420 eV. The dipoles' long-range part has VASP's Born charges in PBEsol, and the electronic permittivity in r²SCAN from our DFT code.", "Its third- and fourth-order constants were fitted to the forces in small, randomly shaken supercells, in r²SCAN and in PBEsol. HSE06 has no fit of its own. It takes r²SCAN's, with the third order multiplied by 1.04, the ratio of the two methods' cubic forces in one shaken supercell.", "The conductivity is the lattice's alone, with three-phonon, four-phonon and natural isotope scattering, and is a mean over directions unless one is named. Relaxation times were summed over a mesh of 29,791 wavevectors, except in the three lowest branches, which our own script summed over 6,000 distinct ones that crowd towards Γ. There the three- and four-phonon rates are interpolated, with the three-phonon ones near Γ calculated on meshes two and four times as fine. For longer waves than were calculated, both are taken to fall as the square of the frequency. What the full solution of the Boltzmann equation adds to the relaxation times' result was taken from a mesh of 9,261 wavevectors, and the tunnelling between branches was added."], "known_error": "This method missed our pass mark against measurements at 300 K. For 11 impurities that give few free carriers, r²SCAN's added thermal resistivity is typically off by a factor of 1.6, either way, where the mark was 1.5. The worst three are off by 2.5 to 3, and the conductivity itself typically by 22%. Of 21 pairs of their samples that differ clearly, 15 are in the right order. A twelfth impurity gave no result. It's much worse for dopants that give free carriers. For five in Si, 3C-SiC and GaN, the measured added resistivity is typically four times r²SCAN's, and can be far more, probably because the carriers' own scattering is left out. So these values aren't those of a crystal with that many free carriers. The change in the force constants is cut off beyond the nearest atoms, in every method alike. Against r²SCAN's own forces for a frozen sound wave, on ten dopants, that put the bonds' part of the scattering off by about 10% in the middle of the acoustic band, and by a typical factor of 1.5 (2.7 at worst) at the lowest frequencies tested, either way. Against published calculations of 12 defects, r²SCAN's added resistivity is within 40% for nine. For three shallow dopants it's about two to four times smaller than theirs, which we haven't explained."}, "results": {"r²SCAN": {"mean_conductivity_at_300_K_without_free_carriers_W_per_m_K": {"pure": 1450, "1e17 per cm³": 1440, "1e18 per cm³": 1350, "1e19 per cm³": 899, "1e20 per cm³": 296, "1e21 per cm³": 95.1}, "defects_per_cm3_that_lower_it_by": {"a tenth": 1.6e+18, "half": 1.8e+19}, "with_1e20_defects_per_cm3": {"fall_at_300_K_percent": 80, "added_thermal_resistivity_at_300_K_m_K_per_kW": 2.7, "conductivity_at_300_K_with_part_of_the_scattering_W_per_m_K": {"the change of mass alone": 1430, "the change of the bonds alone": 293}, "other_conductivities_W_per_m_K": {"at 200 K": {"pure": 2620, "with_defects": 384}, "at 400 K": {"pure": 882, "with_defects": 248}, "at 600 K": {"pure": 435, "with_defects": 187}, "with boundaries that limit free paths to 20 nm, at 300 K": {"pure": 24.7, "with_defects": 21.9}, "with boundaries that limit free paths to 100 nm, at 300 K": {"pure": 111, "with_defects": 73.4}, "with boundaries that limit free paths to 1000 nm, at 300 K": {"pure": 617, "with_defects": 193}}, "below_which_half_of_the_heat_is_carried_by_relaxation_times_at_300_K": {"frequency_THz": {"pure": 5.7}, "free_path_nm": {"pure": 870}}, "mean_scattering_rates_of_phonons_at_300_K_per_ns": {"1.5 THz": {"by_the_defects": 0.057, "by_their_mass_alone": 0.00013, "by_their_bonds_alone": 0.057, "in_the_pure_crystal": 3.8}, "2 THz": {"by_the_defects": 0.19, "by_their_mass_alone": 0.00041, "by_their_bonds_alone": 0.19, "in_the_pure_crystal": 7.9}, "3 THz": {"by_the_defects": 1.2, "by_their_mass_alone": 0.0023, "by_their_bonds_alone": 1.3, "in_the_pure_crystal": 8.1}, "4 THz": {"by_the_defects": 8.7, "by_their_mass_alone": 0.01, "by_their_bonds_alone": 9.1, "in_the_pure_crystal": 4.7}, "6 THz": {"by_the_defects": 29, "by_their_mass_alone": 0.034, "by_their_bonds_alone": 30, "in_the_pure_crystal": 3.8}, "8 THz": {"by_the_defects": 21, "by_their_mass_alone": 0.007, "by_their_bonds_alone": 21, "in_the_pure_crystal": 9.2}}}, "lowest_resonance": "none up to 8.8 THz, below which over 90% of the pure crystal's heat is carried", "the_guest's_neighbours": [{"to": "4 As", "distance_Å": 2.13, "stretching_constant_eV_per_Å2": 8.1}], "B's_neighbours_in_the_pure_crystal": [{"to": "4 As", "distance_Å": 2.07, "stretching_constant_eV_per_Å2": 8.2}], "principal_stiffnesses_against_moving_that_atom_alone_eV_per_Å2": {"Be": [13.8, 13.8, 13.8], "B in the pure crystal": [16.8, 16.8, 16.8]}}, "HSE06": {"mean_conductivity_at_300_K_without_free_carriers_W_per_m_K": {"pure": 1620, "1e17 per cm³": 1600, "1e18 per cm³": 1500, "1e19 per cm³": 957, "1e20 per cm³": 306, "1e21 per cm³": 99.2}, "defects_per_cm3_that_lower_it_by": {"a tenth": 1.4e+18, "half": 1.5e+19}, "with_1e20_defects_per_cm3": {"fall_at_300_K_percent": 81, "added_thermal_resistivity_at_300_K_m_K_per_kW": 2.6, "conductivity_at_300_K_with_part_of_the_scattering_W_per_m_K": {"the change of mass alone": 1600, "the change of the bonds alone": 303}, "other_conductivities_W_per_m_K": {"at 200 K": {"pure": 2810, "with_defects": 400}, "at 400 K": {"pure": 1010, "with_defects": 258}, "at 600 K": {"pure": 505, "with_defects": 198}, "with boundaries that limit free paths to 20 nm, at 300 K": {"pure": 25.3, "with_defects": 22.3}, "with boundaries that limit free paths to 100 nm, at 300 K": {"pure": 114, "with_defects": 74.5}, "with boundaries that limit free paths to 1000 nm, at 300 K": {"pure": 657, "with_defects": 196}}, "below_which_half_of_the_heat_is_carried_by_relaxation_times_at_300_K": {"frequency_THz": {"pure": 5.8}, "free_path_nm": {"pure": 960}}, "mean_scattering_rates_of_phonons_at_300_K_per_ns": {"1.5 THz": {"by_the_defects": 0.058, "by_their_mass_alone": 0.00012, "by_their_bonds_alone": 0.058, "in_the_pure_crystal": 3.2}, "2 THz": {"by_the_defects": 0.19, "by_their_mass_alone": 0.00039, "by_their_bonds_alone": 0.19, "in_the_pure_crystal": 6.8}, "3 THz": {"by_the_defects": 1.2, "by_their_mass_alone": 0.0022, "by_their_bonds_alone": 1.3, "in_the_pure_crystal": 7.6}, "4 THz": {"by_the_defects": 8.7, "by_their_mass_alone": 0.0099, "by_their_bonds_alone": 9.1, "in_the_pure_crystal": 4.7}, "6 THz": {"by_the_defects": 31, "by_their_mass_alone": 0.035, "by_their_bonds_alone": 32, "in_the_pure_crystal": 3.5}, "8 THz": {"by_the_defects": 22, "by_their_mass_alone": 0.0081, "by_their_bonds_alone": 22, "in_the_pure_crystal": 8.4}}}, "lowest_resonance": "none up to 8.9 THz, below which over 90% of the pure crystal's heat is carried", "the_guest's_neighbours": [{"to": "4 As", "distance_Å": 2.12, "stretching_constant_eV_per_Å2": 8.8}], "B's_neighbours_in_the_pure_crystal": [{"to": "4 As", "distance_Å": 2.06, "stretching_constant_eV_per_Å2": 8.9}], "principal_stiffnesses_against_moving_that_atom_alone_eV_per_Å2": {"Be": [14.6, 14.6, 14.6], "B in the pure crystal": [17.8, 17.8, 17.8]}}, "PBEsol": {"mean_conductivity_at_300_K_without_free_carriers_W_per_m_K": {"pure": 1250, "1e17 per cm³": 1240, "1e18 per cm³": 1170, "1e19 per cm³": 804, "1e20 per cm³": 278, "1e21 per cm³": 92.7}, "defects_per_cm3_that_lower_it_by": {"a tenth": 1.8e+18, "half": 2e+19}, "with_1e20_defects_per_cm3": {"fall_at_300_K_percent": 78, "added_thermal_resistivity_at_300_K_m_K_per_kW": 2.8, "conductivity_at_300_K_with_part_of_the_scattering_W_per_m_K": {"the change of mass alone": 1240, "the change of the bonds alone": 275}, "other_conductivities_W_per_m_K": {"at 200 K": {"pure": 2250, "with_defects": 368}, "at 400 K": {"pure": 770, "with_defects": 231}, "at 600 K": {"pure": 382, "with_defects": 172}, "with boundaries that limit free paths to 20 nm, at 300 K": {"pure": 24.3, "with_defects": 21.3}, "with boundaries that limit free paths to 100 nm, at 300 K": {"pure": 108, "with_defects": 69.9}, "with boundaries that limit free paths to 1000 nm, at 300 K": {"pure": 569, "with_defects": 179}}, "below_which_half_of_the_heat_is_carried_by_relaxation_times_at_300_K": {"frequency_THz": {"pure": 5.4}, "free_path_nm": {"pure": 840}}, "mean_scattering_rates_of_phonons_at_300_K_per_ns": {"1.5 THz": {"by_the_defects": 0.072, "by_their_mass_alone": 0.00014, "by_their_bonds_alone": 0.072, "in_the_pure_crystal": 3.5}, "2 THz": {"by_the_defects": 0.24, "by_their_mass_alone": 0.00046, "by_their_bonds_alone": 0.24, "in_the_pure_crystal": 7.3}, "3 THz": {"by_the_defects": 1.7, "by_their_mass_alone": 0.0027, "by_their_bonds_alone": 1.8, "in_the_pure_crystal": 6.9}, "4 THz": {"by_the_defects": 16, "by_their_mass_alone": 0.014, "by_their_bonds_alone": 16, "in_the_pure_crystal": 4.9}, "6 THz": {"by_the_defects": 25, "by_their_mass_alone": 0.03, "by_their_bonds_alone": 26, "in_the_pure_crystal": 4.0}, "8 THz": {"by_the_defects": 23, "by_their_mass_alone": 0.0055, "by_their_bonds_alone": 23, "in_the_pure_crystal": 11}}}, "lowest_resonance": "none up to 8.4 THz, below which over 90% of the pure crystal's heat is carried", "the_guest's_neighbours": [{"to": "4 As", "distance_Å": 2.12, "stretching_constant_eV_per_Å2": 8.5}], "B's_neighbours_in_the_pure_crystal": [{"to": "4 As", "distance_Å": 2.07, "stretching_constant_eV_per_Å2": 8.4}], "principal_stiffnesses_against_moving_that_atom_alone_eV_per_Å2": {"Be": [13.8, 13.8, 13.8], "B in the pure crystal": [16.6, 16.6, 16.6]}}}, "agreement": "At 300 K, 1e20 of these defects per cm³ lower the mean conductivity by 80% in r²SCAN, 81% in HSE06 and 78% in PBEsol. So the methods agree closely on the added resistivity, whose largest value is 1.06 times the smallest. Beside that of the B that it replaces, the guest's mean stiffness is 18% lower in r²SCAN, 18% lower in HSE06 and 17% lower in PBEsol. In every method the change of the bonds alone scatters more than that of mass. None of them has a resonance in the range that was searched.", "structure": {"host": {"cell_in_Å": {"r²SCAN": {"a": 4.787}, "HSE06": {"a": 4.768}, "PBEsol": {"a": 4.778}}, "sites_in_r²SCAN": [["B", "4a", 0.0, 0.0, 0.0], ["As", "4c", 0.25, 0.25, 0.25]], "starting_structure": "a measured one from the Crystallography Open Database"}, "the_guest's_place_in_r²SCAN_as_fractions_of_the_cell": [0.0, 0.0, 0.0], "nearby_atoms_in_r²SCAN_in_Å_from_the_guest_with_x_along_a_and_y_in_the_plane_of_a_and_b": [["Be", 0.0, 0.0, 0.0], ["As", 1.23, 1.23, 1.23], ["As", -1.23, -1.23, 1.23], ["As", -1.23, 1.23, -1.23], ["As", 1.23, -1.23, -1.23], ["B", 2.41, 2.41, 0.02], ["B", -0.02, 2.41, -2.41], ["B", 2.41, -0.02, -2.41], ["B", -2.41, -2.41, 0.02], ["B", -2.41, 0.02, -2.41], ["B", 2.41, 0.02, 2.41], ["B", -0.02, -2.41, 2.41], ["B", 2.41, -2.41, -0.02], ["B", 0.02, -2.41, -2.41], ["B", -2.41, 2.41, -0.02], ["B", -2.41, -0.02, 2.41], ["B", 0.02, 2.41, 2.41]]}, "notes": {"on all the methods": ["These values are for this defect alone, spread at random, with no clusters or precipitates. The higher concentrations may be far more than the crystal can dissolve.", "A charged defect comes with free carriers or with other defects that balance its charge, and their own scattering is left out, as is any heat that carriers conduct. For a shallow dopant, the free carriers can scatter more than the dopant does.", "Spin–orbit coupling is left out.", "In r²SCAN, the added resistivity at 1e20 per cm³ changes by 2.4% without the finest mesh of wavevectors, by relaxation times, and by 0.8% if the second neighbours' own force constants come from the strain alone.", "The pure crystal's own force constants and scattering rates were calculated once beforehand, in 80 core-hours, which the runs below leave out.", "VASP prints its BRMIX warning once in a charged cell's first, rough run, since that starts from neutral atoms' density. That one is harmless."]}, "run_times": ["r²SCAN relaxation in VASP, 2 runs (64 to 216 atoms): 376 to 436 s each on 32 vCPUs (AMD EPYC, Intel Xeon).", "r²SCAN relaxation in VASP (64 atoms): 45 s on 16 vCPUs (AMD EPYC).", "r²SCAN force constants in VASP (64 atoms): 429 s on 16 vCPUs (Intel Xeon).", "the change in the force constants, and the supercell's stability, 4 runs: 2 s each on 4 vCPUs (AMD EPYC, Intel Xeon).", "r²SCAN force constants in VASP (216 atoms): 1,221 s on 32 vCPUs (AMD EPYC).", "the T-matrix, and the Boltzmann equation in phono3py, 3 runs: 418 to 469 s each on 16 vCPUs (AMD EPYC, Intel Xeon).", "the scattering's phase shifts, for any resonances, 3 runs: 75 to 93 s each on 16 vCPUs (AMD EPYC, Intel Xeon).", "HSE06 relaxation in VASP (64 atoms): 195 s on 16 vCPUs (AMD EPYC).", "HSE06 force constants in VASP (64 atoms): 997 s on 16 vCPUs (AMD EPYC).", "PBEsol relaxation in VASP (64 atoms): 37 s on 16 vCPUs (AMD EPYC).", "PBEsol force constants in VASP (64 atoms): 120 s on 16 vCPUs (AMD EPYC)."]}